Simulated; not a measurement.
{"formula": "Ni5GaSe8", "space_group": "F-43m", "property": "magnetic ground state among collinear orders", "method": {"name": "r²SCAN", "program": "dft", "known_error": "On metals of V to Ni other than oxides and halides in our tests, it told rightly whether a magnet has a net moment or is an antiferromagnet in 82 of 96, made strong magnets' net moments 14% too large on average, and gave moments to 13 of 22 that have no magnetic order. Its competing phases and elements may have used any of our builds. Put on one zero, their energies agreed within 0.13 meV per atom in nine of ten, but about one magnetic run in fifty ended in another state."}, "notes": ["The moments are spins alone, and a site's is that within a sphere whose radius is about 0.4 of its atom's shortest bond.", "A label such as Ni1 counts that element's sites, in the structure's order.", "The polarisation is averaged over about 0.1 eV.", "In our tests r²SCAN made most magnetic metals' net moments too large, a few by over half. A weak moment can be several times too large, and even a large one may not be real.", "Without a U, r²SCAN can turn an insulating sulfide or selenide with moments into a metal, as r²SCAN did GaV₄S₈ in our tests, though most such metals had no gap in HSE06 either."], "caution": "Some of these results are doubtful; see the notes after them.", "values": {"magnetic_order": "ferrimagnetic", "kind_of_order_is_decided_in_this_method": true, "net_moment_μB_per_formula_unit": 3.0, "magnetisation_T": 0.13, "site_moments_μB": {"Ni1": -0.82, "Ni2": 0.9, "Ga": 0.04, "Se1": 0.04}, "spin_polarisation_at_fermi_level_percent": 98, "whole_band_gap_of_the_insulating_spin_eV": 0.31, "list_of_orders": [{"order": "the ground state's order (spins opposed in none of the Ni2–Ni2 pairs at 3.53 Å, none at 3.67 Å and all of the Ni1–Ni2 pairs at 4.21 Å)", "energy_meV_per_magnetic_atom": 0}, {"order": "spins opposed in none of the Ni2–Ni2 pairs at 3.53 Å, half at 3.67 Å and 3/4 of the Ni1–Ni2 pairs at 4.21 Å", "energy_meV_per_magnetic_atom": 22}, {"order": "spins opposed in half of the Ni2–Ni2 pairs at 3.53 Å, half at 3.67 Å and 3/4 of the Ni1–Ni2 pairs at 4.21 Å", "energy_meV_per_magnetic_atom": 23}]}, "structure": {"cell": {"a": 10.176}, "sites": [["Ni", "4a", 0, 0, 0], ["Ni", "16e", 0.6275, 0.6275, 0.6275], ["Ga", "4c", 0.25, 0.25, 0.25], ["Se", "16e", 0.3867, 0.3867, 0.3867], ["Se", "16e", 0.8668, 0.8668, 0.8668]], "relaxed_in": "r²SCAN", "starting_structure": "a calculated one from the Alexandria database"}, "ground_state": {"method": "r²SCAN", "program": "dft", "energy_above_hull_meV_per_atom": 36}, "notes_on_the_results": {"notes": ["By their coarse meshes of k-points, the list's energies can be several meV off.", "Spins are parallel out to 3.67 Å, and opposed in all of the Ni1–Ni2 pairs at 4.21 Å.", "This is the lowest state found from 11 collinear starts. The list's distances and energies, per Ni, are from rougher runs with fewer k-points, on the structure relaxed from parallel spins. Some spins of a parallel start turned over by themselves, so there is no relaxed parallel state to compare with. The list leaves out further states, from +31 up.", "It is a half-metal, with its gap in the minority spin."]}}